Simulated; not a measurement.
{"formula": "K5PuO6", "space_group": "C2/m", "property": "relaxed structure and formation energy", "method": {"name": "r²SCAN+U (U = 1 eV on Pu)", "program": "dft", "known_error": "On 18 oxides and halides of Np and Pu in our tests, each left out of the fit of its elements' energies, it missed measured formation enthalpies by 0.04 eV per atom on average, but, partly against estimated enthalpies, it put some halides 0.05 to 0.27 too low."}, "notes": ["A learned potential took the relaxation's first steps, and DFT finished it. No distortion of lower symmetry was looked for, except any that an order of spins or orbitals brings, so the crystal may be unstable against one.", "The values with spin–orbit coupling rest on a further run, with no atom moved and the spins started along c. All the others leave it out.", "The hull is built from a list of measured and predicted phases of these elements, in the same method. Most of those were relaxed by a learned potential and then loosely by DFT, which in a few left the potential's cell as it was.", "The energies of the metals with a U, and of O₂, F₂ and Cl₂, each have a shift that is fitted to measured formation enthalpies.", "The density takes Pu's mass number as 244.", "A label such as K1 counts that element's sites, in the structure's order.", "The formation energy is relative to bcc K, Pu's fitted energy and O₂'s fitted energy.", "Our list of phases has no other structure of this formula, so none was compared.", "The moments on plutonium are the spins alone, without the orbital moment, which opposes the spin and is usually as large or larger. The real moments on plutonium, and their order, may be quite different, or they may vanish.", "Plutonium has no stable isotope, so this crystal is radioactive.", "The formation energy isn't corrected for spin–orbit coupling.", "In our tests on NpO₂ and PuO₂, the gap in r²SCAN+U was 0.9 to 1.4 eV too narrow (against the measured gaps in McCleskey et al., J. Appl. Phys. 113, 013515, 2013).", "With spin–orbit coupling a gap in r²SCAN+U is usually too narrow, so it needn't be nearer the real one than the gap without.", "r²SCAN+U can choose the wrong magnetic order, or give one to a crystal that really has none."], "caution": "Some of these results are doubtful; see the notes after them.", "values": {"formation_energy_eV_per_atom": -2.103, "energy_above_hull_meV_per_atom": 0, "band_gap_eV": 2.48, "gap_is_direct": false, "least_direct_gap_eV": 2.53, "density_g_per_cm3": 4.16, "volume_Å3_per_atom": 17.8, "magnetic_order": "ferromagnetic", "kind_of_order_is_decided_in_this_method": false, "net_moment_μB_per_formula_unit": 1.0, "band_gap_with_spin_orbit_eV": 2.0, "dimensions_of_bonding": 3, "is_polar": false, "nearest_neighbours_Å": {"Pu–O": 2.01, "K–O": 2.63}, "neighbours": {"K1": "6 O (4 at 2.63 and 2 at 3.27 Å)", "K2": "6 O (2 at 2.66, 2 at 2.67 and 2 at 3.14 Å)", "K3": "6 O (4 at 2.70 and 2 at 2.74 Å)", "Pu": "6 O (2 at 2.01 and 4 at 2.03 Å) [PuO₆ octahedron]", "O1": "1 Pu at 2.01 Å and 5 K (2 at 2.67, 2 at 2.70 and 1 at 3.27 Å)", "O2": "1 Pu at 2.03 Å and 5 K (4 at 2.63 to 2.74 and 1 at 3.14 Å)"}, "shortest_distances_of_other_pairs_Å": {"K–K": 3.65, "K–Pu": 3.65}, "lowest_mixture_of_other_formulas": [{"formula": "K4PuO5", "space_group": "P-1", "share_of_atoms": 0.833, "formation_energy_eV_per_atom": -2.193, "structure_is_by_analogy": true}, {"formula": "K2O2", "space_group": "Cmce", "share_of_atoms": 0.167, "formation_energy_eV_per_atom": -1.254, "structure_is_from": "the Materials Project"}], "energy_above_that_mixture_meV_per_atom": -67}, "structure": {"cell": {"a": 6.495, "b": 11.094, "c": 6.332, "beta": 110.59}, "sites": [["K", "2a", 0, 0, 0], ["K", "4g", 0, 0.3297, 0], ["K", "4h", 0, 0.1659, 0.5], ["Pu", "2d", 0, 0.5, 0.5], ["O", "4i", 0.3138, 0, 0.6943], ["O", "8j", 0.1948, 0.371, 0.7009]], "relaxed_in": "r²SCAN+U (U = 1 eV on Pu)", "before_relaxation": {"source": "a calculated one from the Alexandria database", "space_group": "C2/m", "cell": {"a": 6.578, "b": 11.278, "c": 6.442, "beta": 110.71}, "sites": [["K", "2a", 0, 0, 0], ["K", "4g", 0, 0.3345, 0], ["K", "4h", 0, 0.1667, 0.5], ["Pu", "2d", 0, 0.5, 0.5], ["O", "4i", 0.3126, 0, 0.6911], ["O", "8j", 0.1933, 0.3721, 0.7008]]}}, "notes_on_the_results": {"notes": ["The lowest orders that were compared lie within 1 meV per magnetic atom of each other, so in this method the crystal would order only below about 10 K, if at all, unless other pairs of spins couple more strongly.", "The relaxed crystal is itself among the listed phases, one from Alexandria.", "The magnetic order is undecided, since the lowest states are too close to rank with confidence.", "Occupations of the f shells' natural orbitals, out of 1 for each spin, with U = 1 eV on Pu: Pu, majority 0.99, 0.52, 0.51, 0.50, 0.23 × 2, 0.22 and minority 0.36, 0.34, 0.33, 0.20 × 3, 0.00. These 5f orbitals are found without spin–orbit coupling, which would mix them, so the real states are combinations of them.", "The electrons with a U may settle in several states, and this is the lowest that a search found in this cell.", "The band gap runs from the top of the valence bands at the zone-boundary point k = (0, 0, 0.5) in the minority spin to the bottom of the conduction bands at the zone-boundary point k = (0, 1, 0) in the other. The least direct gap within one spin lies at Γ. Here k is in the reciprocal axes of the conventional cell."]}, "run_times": {"relaxation_and_ground_state": ["The learned potential PET-OMat, first guess at the structure, which DFT may not use (12 atoms): 9 s on 4 vCPUs (Intel Xeon).", "r²SCAN+U single point, 11 runs: from 10 s (12 atoms, 40 k-points, light settings) to 72 s (24 atoms, 20 k-points, spin-polarised, light settings) on 4 vCPUs, summing to 6.9 min.", "r²SCAN+U single point, 6 runs (spin-polarised): from 17 s (12 atoms, 40 k-points) to 36 s (24 atoms, 96 k-points) on 16 vCPUs, summing to 2.6 min.", "r²SCAN+U search for the lowest filling of the orbitals, 2 runs (12 atoms, 18 k-points, spin-polarised, light settings): 14 to 55 s each on 4 vCPUs.", "r²SCAN+U relaxation (12 atoms, 40 k-points, spin-polarised, 6 steps): 47 s on 16 vCPUs (Intel Xeon).", "r²SCAN+U single point with band energies, 2 runs (12 atoms, 192 k-points, spin-polarised): 21 s (bands at 36 k-points) and 44 s (bands at 118 k-points) on 16 vCPUs.", "r²SCAN+U single point with band energies (12 atoms, 30 k-points, bands at 11 k-points, spin-polarised): 61 s on 4 vCPUs (Intel Xeon).", "r²SCAN+U+SOC single point with band energies, 2 runs (12 atoms, 30 k-points): 30 s (bands at 11 k-points) and 3.5 min (with a search for the band edges over many further k-points) on 16 vCPUs.", "Together these used 2.9 vCPU-hours."]}}